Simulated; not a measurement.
{"material": "amorphous Tm₀.₈Tb₀.₂O₁.₅ on Ge", "family": "amorphous insulators on silicon, germanium and other cubic channels", "design": {"channel": "Ge", "host": "Tm", "guest": "Tb", "share": 0.2, "nitrogen": 0}, "what": "one cell of amorphous Tm₀.₈Tb₀.₂O₁.₅", "formula": "Tb8Tm32O60", "method": "Quenched from the melt with the learned potential PET-MAD, which also gave the vibrations, and relaxed with its cell in r²SCAN (our DFT code). The gap with vibrations is from one snapshot, so its difference from the gap at rest is noisy. A gap is at Γ. It passes over one filled level for every 20 anions, and up to as many empty ones that are spread over fewer than ten atoms. The optical permittivity is from r²SCAN in VASP.", "check_against_measurements": {"summary": "This method failed its check, against internal photoemission from one group on 12 channels and photoemission from seven groups on silicon. Between channels, a change in the insulator's conduction edge over the channel's valence edge was 0.68 eV off (root mean square), where 0.5 was allowed and predicting no change gives 0.70. A change of insulator was 0.69 eV off for electrons, against 0.64, and 0.87 for holes, against 0.92. Without silica, both were about twice as far off as predicting no change. Against internal photoemission, the conduction edges of insulators other than silica lay 0.5 eV too low on silicon, on average, and 0.5 eV too high on germanium. Barriers for holes were 0.7 eV too high on average, and Al₂O₃'s and HfO₂'s on silicon 0.9 to 2.3 eV too high. Nine of the alloy channels weren't compared, SiGe among them. The channel's gap, which the barrier for electrons subtracts, is unchecked, as are the density, the permittivity and the bonds.", "properties": {}}, "known_limit": "Where our DFT code holds a lanthanide's 4f shell in the core, it uses pslibrary's PAW files with an added f projector. That projector was set by agreement with VASP, so a repeat in VASP isn't wholly independent.", "caveats": ["The learned potential treated Tb as Y. DFT has Tb with its 4f shell in the core, so the edges leave out any 4f levels.", "The learned potential treated Tm as Lu. DFT has Tm with its 4f shell in the core, so the edges leave out any 4f levels.", "By our own rule, a cell is partly crystallised if its cations' strongest Bragg peak is over half a perfect crystal's. Glassy ones have 0.15 to 0.4 of it, and some lie between.", "The hybrid's gaps of these glasses can miss those of real films by about 2 eV either way. Silica's is 9.9 eV against a measured 8.9 (Afanas'ev and Stesmans, 2000)."], "quench_ps": 14.1, "partly_crystallised": false, "density_g_cm3": 8.699, "optical_permittivity_zz": 3.753, "gap_ev": {"r2scan": 4.155, "hse06": 5.113, "dielectric_dependent_pbe0": 5.995, "dielectric_dependent_pbe0_with_vibrations": 5.742}, "cations": {"Tb": {"anions_around": 6.125, "median_bond_angstrom": 2.274}, "Tm": {"anions_around": 5.938, "median_bond_angstrom": 2.225}}, "largest_force_left_ev_angstrom": 0.036, "structure_from_learned_potential": {"lattice_angstrom": [[11.26, 0.0, 0.0], [0.0, 11.26, 0.0], [0.0, 0.0, 11.26]], "sites_fractional": [["Tb", 0.1157, 0.5289, 0.311], ["O", 0.5045, 0.8232, 0.8679], ["O", 0.7684, 0.0525, 0.8083], ["Tm", 0.3048, 0.6838, 0.7766], ["Tm", 0.1668, 0.998, 0.9086], ["Tm", 0.8566, 0.3326, 0.2166], ["Tm", 0.5152, 0.0369, 0.4616], ["Tm", 0.2577, 0.1711, 0.5655], ["O", 0.9719, 0.3443, 0.74], ["O", 0.2714, 0.1277, 0.99], ["O", 0.709, 0.2506, 0.3128], ["Tm", 0.4626, 0.4128, 0.7482], ["O", 0.9883, 0.2074, 0.1651], ["Tm", 0.5404, 0.6818, 0.542], ["O", 0.4948, 0.0207, 0.069], ["Tm", 0.4416, 0.1937, 0.9488], ["Tm", 0.9715, 0.8227, 0.3747], ["O", 0.1287, 0.7907, 0.5234], ["Tb", 0.4351, 0.928, 0.7144], ["Tm", 0.6288, 0.6828, 0.828], ["O", 0.9794, 0.9316, 0.7447], ["O", 0.5136, 0.0718, 0.8263], ["Tm", 0.9255, 0.0411, 0.0945], ["O", 0.0206, 0.894, 0.0045], ["Tm", 0.779, 0.6659, 0.0938], ["Tb", 0.609, 0.1303, 0.1934], ["O", 0.1043, 0.7166, 0.262], ["O", 0.3215, 0.3248, 0.652], ["Tm", 0.9265, 0.4811, 0.9017], ["Tb", 0.9421, 0.1394, 0.7656], ["Tb", 0.4261, 0.7666, 0.0411], ["O", 0.4211, 0.7776, 0.233], ["Tm", 0.6444, 0.1615, 0.713], ["O", 0.6125, 0.986, 0.6238], ["Tb", 0.2989, 0.8098, 0.4071], ["Tm", 0.1279, 0.2534, 0.0533], ["O", 0.933, 0.6592, 0.4645], ["Tm", 0.1207, 0.7536, 0.0823], ["O", 0.5896, 0.3113, 0.8425], ["O", 0.4414, 0.1198, 0.3015], ["Tm", 0.0894, 0.1267, 0.3295], ["O", 0.2308, 0.4241, 0.1747], ["O", 0.0929, 0.4621, 0.5012], ["O", 0.2488, 0.6643, 0.967], ["O", 0.4545, 0.4149, 0.3547], ["Tm", 0.7988, 0.5833, 0.362], ["Tm", 0.4597, 0.5833, 0.2697], ["O", 0.2504, 0.2876, 0.4174], ["O", 0.1569, 0.1385, 0.7386], ["O", 0.745, 0.054, 0.0755], ["O", 0.2415, 0.8793, 0.7758], ["O", 0.107, 0.417, 0.9474], ["Tm", 0.6423, 0.9583, 0.9468], ["O", 0.9377, 0.4899, 0.266], ["O", 0.6105, 0.6458, 0.3682], ["Tm", 0.3217, 0.0164, 0.1709], ["Tm", 0.2985, 0.4901, 0.0115], ["O", 0.7332, 0.5615, 0.9273], ["O", 0.2218, 0.5421, 0.6899], ["O", 0.0923, 0.0921, 0.5164], ["O", 0.5128, 0.2855, 0.1023], ["O", 0.8177, 0.1868, 0.6019], ["O", 0.827, 0.3584, 0.024], ["O", 0.4551, 0.5659, 0.0841], ["O", 0.8117, 0.7556, 0.2644], ["O", 0.7638, 0.8177, 0.8677], ["Tm", 0.3103, 0.4532, 0.5092], ["O", 0.3903, 0.7525, 0.626], ["Tm", 0.6476, 0.4156, 0.0205], ["Tb", 0.1689, 0.3548, 0.7709], ["O", 0.6297, 0.7877, 0.0849], ["Tm", 0.8247, 0.0891, 0.4234], ["O", 0.7077, 0.5115, 0.1817], ["Tm", 0.0576, 0.6242, 0.5982], ["O", 0.4981, 0.4932, 0.5773], ["O", 0.4988, 0.8477, 0.4372], ["O", 0.6768, 0.7299, 0.6547], ["Tm", 0.925, 0.347, 0.5415], ["O", 0.2123, 0.9569, 0.316], ["O", 0.543, 0.2114, 0.5561], ["Tm", 0.6211, 0.8249, 0.2825], ["O", 0.4605, 0.5815, 0.8279], ["O", 0.259, 0.8853, 0.0483], ["O", 0.9686, 0.6256, 0.7636], ["O", 0.304, 0.6061, 0.3893], ["Tm", 0.7743, 0.8986, 0.6686], ["O", 0.0233, 0.1288, 0.9462], ["O", 0.9571, 0.6537, 0.0129], ["Tb", 0.6094, 0.3567, 0.4535], ["O", 0.6654, 0.0044, 0.3408], ["O", 0.9472, 0.0012, 0.2847], ["Tm", 0.1267, 0.9446, 0.6276], ["O", 0.3388, 0.3521, 0.8901], ["O", 0.2192, 0.1727, 0.1998], ["O", 0.9415, 0.2425, 0.3886], ["Tm", 0.943, 0.7822, 0.8649], ["O", 0.3394, 0.0045, 0.5593], ["O", 0.7758, 0.4449, 0.4924], ["Tm", 0.3546, 0.2889, 0.2597], ["O", 0.8694, 0.9234, 0.5089]]}, "structure_after_r2scan": {"lattice_angstrom": [[10.848, -0.075, 0.186], [-0.075, 11.583, 0.289], [0.186, 0.289, 11.613]], "sites_fractional": [["Tb", 0.1261, 0.5356, 0.3149], ["O", 0.5063, 0.8259, 0.884], ["O", 0.7646, 0.0499, 0.7884], ["Tm", 0.2954, 0.6769, 0.7945], ["Tm", 0.1744, 0.9889, 0.9049], ["Tm", 0.8729, 0.3305, 0.2191], ["Tm", 0.4996, 0.0271, 0.4577], ["Tm", 0.2702, 0.1714, 0.581], ["O", 0.9852, 0.3072, 0.7063], ["O", 0.2718, 0.1145, 0.9893], ["O", 0.7086, 0.2519, 0.3066], ["Tm", 0.4492, 0.4143, 0.753], ["O", 0.9888, 0.2059, 0.1486], ["Tm", 0.5473, 0.6797, 0.5477], ["O", 0.4996, 0.043, 0.0623], ["Tm", 0.4472, 0.1943, 0.9427], ["Tm", 0.974, 0.831, 0.3711], ["O", 0.1312, 0.7871, 0.519], ["Tb", 0.4301, 0.9228, 0.7222], ["Tm", 0.6139, 0.6866, 0.8211], ["O", 0.9692, 0.9203, 0.7299], ["O", 0.503, 0.0617, 0.8263], ["Tm", 0.9328, 0.0388, 0.0962], ["O", 0.0158, 0.8905, 0.9972], ["Tm", 0.7691, 0.6966, 0.0871], ["Tb", 0.6157, 0.1363, 0.1846], ["O", 0.1225, 0.7242, 0.267], ["O", 0.3012, 0.3306, 0.6626], ["Tm", 0.9148, 0.5028, 0.935], ["Tb", 0.9577, 0.1224, 0.7608], ["Tb", 0.4251, 0.764, 0.052], ["O", 0.4323, 0.7693, 0.2383], ["Tm", 0.6287, 0.1524, 0.6982], ["O", 0.6036, 0.981, 0.6164], ["Tb", 0.2911, 0.8004, 0.3821], ["Tm", 0.1372, 0.2462, 0.0312], ["O", 0.9358, 0.6634, 0.4538], ["Tm", 0.115, 0.7542, 0.087], ["O", 0.5722, 0.2924, 0.8121], ["O", 0.4405, 0.1162, 0.2933], ["Tm", 0.1046, 0.1292, 0.3347], ["O", 0.2496, 0.4415, 0.1911], ["O", 0.0964, 0.4683, 0.5024], ["O", 0.2451, 0.6595, 0.9842], ["O", 0.4696, 0.4111, 0.3613], ["Tm", 0.8055, 0.5863, 0.3516], ["Tm", 0.4815, 0.5804, 0.2765], ["O", 0.2535, 0.2802, 0.4228], ["O", 0.1716, 0.089, 0.7394], ["O", 0.7513, 0.0549, 0.0658], ["O", 0.227, 0.8534, 0.7799], ["O", 0.091, 0.4188, 0.9523], ["Tm", 0.6437, 0.9617, 0.9442], ["O", 0.9464, 0.4927, 0.2572], ["O", 0.6212, 0.6588, 0.3778], ["Tm", 0.3224, 0.0277, 0.1607], ["Tm", 0.3097, 0.4888, 0.0178], ["O", 0.7195, 0.5781, 0.9396], ["O", 0.2238, 0.5549, 0.6856], ["O", 0.0923, 0.0969, 0.5229], ["O", 0.5035, 0.2947, 0.0977], ["O", 0.7755, 0.2028, 0.5618], ["O", 0.8087, 0.38, 0.0477], ["O", 0.4646, 0.5702, 0.0935], ["O", 0.8235, 0.7664, 0.2533], ["O", 0.762, 0.8118, 0.8729], ["Tm", 0.3181, 0.4443, 0.5053], ["O", 0.4423, 0.7377, 0.6885], ["Tm", 0.6281, 0.4488, 0.0528], ["Tb", 0.1479, 0.3919, 0.7685], ["O", 0.6273, 0.8185, 0.0945], ["Tm", 0.8211, 0.088, 0.413], ["O", 0.6874, 0.55, 0.1903], ["Tm", 0.0523, 0.626, 0.5925], ["O", 0.4992, 0.4912, 0.5839], ["O", 0.4861, 0.8399, 0.4442], ["O", 0.6945, 0.725, 0.6539], ["Tm", 0.9325, 0.3357, 0.5256], ["O", 0.2087, 0.9619, 0.3105], ["O", 0.4974, 0.1945, 0.5523], ["Tm", 0.6231, 0.8306, 0.2876], ["O", 0.4469, 0.5611, 0.8588], ["O", 0.2619, 0.8823, 0.0569], ["O", 0.9784, 0.6155, 0.7734], ["O", 0.3163, 0.6026, 0.3984], ["Tm", 0.774, 0.8972, 0.6625], ["O", 0.0273, 0.1223, 0.9363], ["O", 0.9545, 0.6601, 0.0159], ["Tb", 0.6212, 0.3341, 0.462], ["O", 0.6616, 0.0068, 0.3351], ["O", 0.9507, 0.0092, 0.2847], ["Tm", 0.1334, 0.9388, 0.6184], ["O", 0.3159, 0.3434, 0.9012], ["O", 0.2261, 0.1868, 0.1899], ["O", 0.9509, 0.2404, 0.3768], ["Tm", 0.95, 0.7807, 0.8572], ["O", 0.3296, 0.9925, 0.5656], ["O", 0.7849, 0.4418, 0.4751], ["Tm", 0.3623, 0.2929, 0.263], ["O", 0.8667, 0.9255, 0.5007]]}, "run_times": ["r²SCAN and HSE06 on the channel's crystal in our DFT code (8 atoms): 44 s on 16 vCPUs (Intel Xeon).", "melt, quench and vibrations of the glass with PET-MAD, 6 runs (100 atoms): 2,456 to 2,581 s each on 4 vCPUs (AMD EPYC).", "r²SCAN relaxation of the glass in our DFT code, 6 runs (100 atoms): 135 to 754 s each on 16 vCPUs (AMD EPYC, Intel Xeon).", "levels of the glass in our DFT code, once with HSE06 and twice with dielectric-dependent PBE0, 6 runs (100 atoms): 477 to 664 s each on 16 vCPUs (Intel Xeon).", "melt and quench of the insulator on the channel with PET-MAD, 10 runs (229 atoms): 609 to 1,451 s each on 16 vCPUs (AMD EPYC, Intel Xeon).", "r²SCAN relaxation of the stack in our DFT code, 10 runs (229 atoms): 296 to 774 s each on 16 vCPUs (AMD EPYC, Intel Xeon)."]}